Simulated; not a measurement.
{"formula": "GdScO3", "space_group": "P6_3/mmc", "property": "band gap", "method": {"name": "HSE06, without phonons or spin–orbit coupling", "program": "dft"}, "notes": ["Whether the gap is direct is judged in the zone of the magnetic cell, which is twice as large as the crystal's primitive cell and folds its bands.", "HSE06 with spin–orbit coupling isn't set up here for magnets.", "The remaining notes are on the crystal's structure and ground state.", "r²SCAN can choose the wrong magnetic order, or give one to a crystal that really has none."], "structure": {"cell": {"a": 3.611, "c": 12.298}, "sites": [["Gd", "2a", 0, 0, 0], ["Sc", "2c", "1/3", "2/3", 0.25], ["O", "2b", 0, 0, 0.25], ["O", "4f", "1/3", "2/3", 0.0836]], "relaxed_in": "r²SCAN", "starting_structure": "a calculated one from the Alexandria database"}, "values": {"band_gap_eV": 4.81, "gap_type": "direct", "least_direct_gap_eV": 4.81, "band_gap_with_spin_orbit_eV": null}, "ground_state": {"method": "r²SCAN", "program": "dft", "energy_above_hull_meV_per_atom": 42, "band_gap_eV": 3.54, "magnetic_order": "antiferromagnetic"}, "notes_on_the_results": {"notes": ["The remaining notes are on the crystal's structure and ground state.", "The crystal lies 42 meV per atom above another structure of this formula, a measured one (COD 1539552) in space group Pnma."], "on_the_method": {"known_error": "In our tests on crystals other than halides to which it gave 4 to 6 eV, HSE06 missed 14 measured band gaps by 0.4 eV on average, nearly always too narrow, and 28 edges of absorption by as much, either way."}}, "run_times": {"this_property": ["HSE06 single point with band energies (20 atoms, 30 k-points, bands at 8 k-points, spin-polarised): 52 s on 16 vCPUs (AMD EPYC)."]}}